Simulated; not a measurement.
{"formula": "BaInIO6", "space_group": "P312", "property": "effective masses", "method": {"name": "r²SCAN without spin–orbit coupling or phonons, as the bare bands' conductivity masses, averaged over each edge's carriers at 300 K", "program": "The DFT code and BoltzTraP2 26.3.1", "known_error": "We have no test on bands as narrow as its holes', whose masses depend strongly on the functional, and whose real carriers often hop as small polarons, while in our tests the electrons' masses of 12 semiconductors were 8% off HSE06's."}, "notes": ["A carrier's mass is the harmonic mean over directions.", "The distance to the next band is the least at one k-point, among the states within 0.1 eV of the edge.", "Coordinates of k are in the reciprocal axes of the conventional cell.", "The remaining notes are on the crystal's structure and ground state.", "The gap in r²SCAN is typically 20 to 30% too narrow, by our tests."], "structure": {"cell": {"a": 5.441, "c": 5.679}, "sites": [["Ba", "1a", 0, 0, 0], ["In", "1d", "1/3", "2/3", 0.5], ["I", "1f", "2/3", "1/3", 0.5], ["O", "6l", 0.397, 0.0377, 0.6928]], "relaxed_in": "r²SCAN", "starting_structure": "a calculated one from the Alexandria database"}, "values": {"electron_mass_mₑ": 0.55, "electron_masses_by_direction_mₑ": {"in the ab plane": 0.51, "along c": 0.63}, "electron_density_of_states_mass_mₑ": 0.53, "effective_density_of_conduction_states_at_300_K_per_cm3": 9.8e+18, "conduction_bottom_at": "Γ", "distance_to_the_next_conduction_band_eV": 3.11, "hole_mass_mₑ": 7.8, "hole_masses_by_direction_mₑ": {"in the ab plane": 8.7, "along c": 6.5}, "hole_density_of_states_mass_mₑ": 17, "effective_density_of_valence_states_at_300_K_per_cm3": 1.8e+21, "valence_top_at": "near k = (0.66, −0.32, 0.25)", "distance_to_the_next_valence_band_eV": 0.0}, "ground_state": {"method": "r²SCAN", "program": "dft", "energy_above_hull_meV_per_atom": 0, "magnetic_order": "none"}, "run_times": {"this_property": ["r²SCAN single point with band energies, 3 runs (9 atoms, 81 k-points): from 4 s (bands at 1 k-point) to 21 s (bands at 40 k-points) on 4 vCPUs, summing to 40 s.", "r²SCAN single point with band energies, 3 runs (9 atoms, 81 k-points): from 7 s to 14 s (both of those: bands at 320 k-points) on 16 vCPUs (AMD EPYC), summing to 32 s.", "BoltzTraP2, band interpolation and Boltzmann transport (9 atoms, 4 bands, 307 irreducible k-points): 8 s on 4 vCPUs (Intel Xeon).", "Together these used 12 vCPU-minutes."]}}